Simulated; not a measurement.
{"formula": "NaBiMgCl6", "space_group": "P-31c", "property": "band gap", "method": {"name": "HSE06, without phonons or spin–orbit coupling, but for the values that name the coupling", "program": "dft", "known_error": "In our tests on 56 compounds of Tl, Pb or Bi, HSE06 without spin–orbit coupling missed the measured gap by 0.5 eV on average, and was usually too wide."}, "notes": ["HSE06's band edges were sought on its k-mesh, at points where the ground state's bands lie at or near their edges, and where its own levels pointed to a narrower gap. So a place that symmetry doesn't fix is usually taken from those bands, and is only rough.", "The change that spin–orbit coupling makes to the gap is from HSE06 made self-consistent with it.", "In our tests on 16 gaps under 4 eV, HSE06 with the coupling was 0.2 eV narrower than measured on average, and it can be 1 eV narrower in an ionic crystal.", "Coordinates of k are in the reciprocal axes of the conventional cell."], "values": {"band_gap_eV": 4.85, "gap_type": "indirect", "valence_top_at": "near k = (0.33, −0.17, 0.08)", "conduction_bottom_at": "Γ", "least_direct_gap_eV": 5.01, "least_direct_gap_at": "Γ", "band_gap_with_spin_orbit_eV": 3.92, "least_direct_gap_with_spin_orbit_eV": 3.97}, "structure": {"cell": {"a": 6.669, "c": 11.983}, "sites": [["Na", "2b", 0, 0, 0], ["Bi", "2c", "1/3", "2/3", 0.25], ["Mg", "2d", "2/3", "1/3", 0.25], ["Cl", "12i", 0.0247, 0.3635, 0.6285]], "relaxed_in": "r²SCAN+rVV10", "starting_structure": "a calculated one from the Alexandria database"}, "ground_state": {"method": "r²SCAN+rVV10", "program": "dft", "energy_above_hull_meV_per_atom": 1, "band_gap_eV": 4.27, "band_gap_with_spin_orbit_eV": 3.36, "magnetic_order": "none"}, "run_times": {"this_property": ["HSE06 single point with band energies, 2 runs (18 atoms): 38 s (12 k-points, bands at 2 k-points) and 65 s (18 k-points, bands at 4 k-points) on 16 vCPUs (Intel Xeon).", "HSE06+SOC single point with band energies (18 atoms, 12 k-points, bands at 2 k-points): 2.4 min on 32 vCPUs (Intel Xeon).", "Together these used 1.8 vCPU-hours."]}}